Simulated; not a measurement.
{"formula": "CsPtSn2", "space_group": "Cmcm", "property": "optical response and colour of a metal", "method": {"name": "r²SCAN", "program": "dft", "known_error": "In our tests on 21 metals, its reflectance near 633 nm missed the measured one by 4 percentage points in the median, but by 19 to 28 in copper, TiN and AuAl₂, and in an earlier test by 38 in VN."}, "notes": ["The spectrum is that of independent particles, without local fields or spin–orbit coupling. The free electrons' damping isn't calculated, but taken as 0.1 eV. The transitions between bands are smeared by 0.1 eV, and their lifetimes, which would smooth peaks and dips, are left out.", "A reflectance is a flat surface's at normal incidence, and the colour is that of its mirror reflection in daylight. They and ε are means over polarisations. The film is free-standing and has that mean ε, and the sunlight is AM1.5G. The sphere is far smaller than the wavelength, and a value for a range is a mean over photon energy. The dip is the lowest clear local minimum from 390 to 750 nm, and its place is only rough.", "The lowest plasmon is taken as the first energy at which ε₁ rises through zero with an ε₂ under 2, or under 5 if that zero is sharp. The strongest peak of energy loss can lie far higher. Over 8 eV ε₁ often grazes zero, so the plasmon can be many eV wide, and another zero could have counted. Its energy hasn't been tested against measurement."], "structure": {"cell": {"a": 4.394, "b": 14.678, "c": 7.796}, "sites": [["Cs", "4c", 0, 0.0374, 0.25], ["Pt", "4c", 0, 0.7723, 0.25], ["Sn", "8f", 0, 0.3214, 0.0527]], "relaxed_in": "r²SCAN", "starting_structure": "a calculated one from the Alexandria database"}, "values": {"unscreened_plasma_energy_of_free_electrons_eV": 3.27, "least_unscreened_plasma_energy_over_polarisations_eV": 1.55, "polarisation_of_plasmon_and_onset": "along a", "lowest_plasmon_eV": 9.4, "interband_onset_eV": null, "reflectance_percent": {"450 nm": 33, "550 nm": 44, "633 nm": 49, "650 nm": 47}, "permittivity_at_633_nm": {"ε1": 0.26, "ε2": 14}, "dip_in_reflectance": {"wavelength_nm": 450, "reflectance_percent": 33}, "interband_ε2": {"0.5 eV": 26, "0.75 eV": 15, "1 eV": 16, "1.25 eV": 16, "1.5 eV": 14, "2 eV": 14, "3 eV": 8.2, "5 eV": 4.6}, "colour_CIELAB": {"L*": 72, "a*": 2, "b*": 12, "C*": 12}, "sunlight_absorbed_by_an_opaque_piece_percent": 55, "daylight_through_a_10_nm_film_percent": 43, "width_of_hyperbolic_range_eV": 0.0, "absorption_of_a_small_sphere_in_water_um2_per_um3": {"400 to 700 nm": 19, "700 to 1350 nm": 6.0}, "mean_interband_ε2_from_800_to_2500_nm": 17}, "ground_state": {"method": "r²SCAN", "program": "dft", "energy_above_hull_meV_per_atom": 30, "magnetic_order": "none"}, "notes_on_the_results": {"notes": ["The free electrons' plasma energy is 3.27 eV (4.1 along a, 1.5 along b and 3.6 along c). The plasmon is given for light polarised along a, where the crystal conducts best. That polarisation's ε₁ first rises through zero at 1.68 eV, but with an ε₂ of 13 that is too damped to count as a plasmon. The lowest zero that is sharp, or has little loss, is the plasmon at 9.40 eV.", "Up to 8 eV, the mean ε₂ of the transitions between bands has a local peak of 9.7 at 3.8 eV. For light polarised along a, the ε₂ of the transitions between bands is already over 1 at 0.3 eV, the lowest energy that is looked at, so no onset is given. A clear window, in which it stays under 1 just above the plasmon, is looked for only where the plasmon lies under 5 eV.", "At 633 nm, by axis, ε is −2.0 + 18i along a, 8.3 + 8.0i along b and −5.5 + 17i along c. Depending on the polarisation, it reflects 54% along a, 33% along b and 58% along c, a contrast of 25 points.", "Between 0.5 and 5 eV, a small sphere of it in water absorbs with its most prominent peak at 2.47 eV, where its cross-section for each volume is 25 μm² per μm³ and ε is −1.7 + 6.7i for the polarisation that absorbs most. By 5 eV that cross-section has risen further, to 82. The sphere's plasmon needs ε₁ near −3.5 and a small ε₂.", "From 0.57 eV to 6.43 eV, ε₁ is negative for one polarisation and positive for another. But to count as hyperbolic it has to be larger in size than ε₂ in both, and no such range is 0.05 eV wide. Within that stretch it comes nearest at 0.66 eV, where ε is −21 + 26i along a, 2.8 + 3.3i along b and −24 + 35i along c."]}, "run_times": {"this_property": ["r²SCAN single point with independent-particle optics (8 atoms, 240 k-points, 60-point k-mesh for the optics, 135 bands, k·p interpolation between the k-points): 63 s on 4 vCPUs (Intel Xeon)."]}}